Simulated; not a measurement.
{"formula": "LiV4O10", "space_group": "P1", "property": "refractive index and optical absorption", "method": {"name": "r²SCAN+U by independent particles, moved to HSE06's gap, without excitons, local fields, phonons or spin–orbit coupling", "program": "dft", "known_error": "We have no test on magnets, and in our tests on 54 other crystals with direct gaps over 1.2 eV, it missed the refractive index measured below the gap by 3% on average."}, "notes": ["HSE06 can hold up moments and open a false gap in a compound that is really a metal, as many with one d electron or a mixed valence are.", "The onsets share the error of HSE06's gap. In our tests on seven magnetic oxides of Ti or V, HSE06's gap was 0.9 to 2.2 eV wider than the measured one.", "The remaining notes are on the crystal's structure and ground state.", "r²SCAN+U can choose the wrong magnetic order, or give one to a crystal that really has none.", "A U can give moments to a compound with one d electron that really has none, as it does the metal SrVO₃, and VO₂, whose ions really pair."], "caution": "Some of these results are doubtful; see the notes after them.", "values": {"refractive_index_at_long_wavelengths": 2.05, "electronic_permittivity": 4.19, "refractive_index_at_589_nm": 2.25, "refractive_index_at_589_nm_by_polarisation": {"at 53° from c": 2.03, "at 31° from a": 2.21, "at 49° from b": 2.48}, "birefringence_at_long_wavelengths": 0.191, "birefringence_at_589_nm": 0.444, "abbe_number": null, "onset_of_direct_absorption_at_1_per_μm_eV": 2.19, "onset_above_band_gap_eV": 0.11, "onset_of_direct_absorption_at_10_per_μm_eV": 3.47, "direct_absorption_at_589_nm_per_μm": 0, "efficiency_of_an_ideal_solar_cell_0.5_μm_thick_by_direct_absorption_percent": 9.1}, "structure": {"cell": {"a": 5.608, "b": 6.65, "c": 7.168, "alpha": 78.68, "beta": 54.94, "gamma": 73.75}, "sites": [["Li", "1a", 0, 0, 0], ["V", "1a", 0.3613, 0.2449, 0.4671], ["V", "1a", 0.5949, 0.6916, 0.584], ["V", "1a", 0.717, 0.1366, 0.682], ["V", "1a", 1.2488, 0.7918, 0.3688], ["O", "1a", 0.254, 0.5166, 0.4247], ["O", "1a", 0.245, 0.7586, 0.7783], ["O", "1a", 0.3274, 0.1839, 0.7245], ["O", "1a", 0.6096, 0.7613, 0.3252], ["O", "1a", 0.7148, 0.1753, 0.2849], ["O", "1a", 0.711, 0.4306, 0.6027], ["O", "1a", 0.8172, 0.8434, 0.5878], ["O", "1a", 0.6883, 0.1089, 0.9194], ["O", "1a", 1.1552, 0.0853, 0.458], ["O", "1a", 1.2808, 0.8384, 0.1311]], "relaxed_in": "r²SCAN+U (U = 1 eV on V)", "starting_structure": "a calculated one from the Materials Project"}, "ground_state": {"method": "r²SCAN+U", "program": "dft", "energy_above_hull_meV_per_atom": 50, "magnetic_order": "antiferromagnetic", "kind_of_order_is_decided_in_this_method": false}, "notes_on_the_results": {"notes": ["Every transition is moved up by 1.26 eV, which makes the least direct gap 2.19 eV, as in HSE06. The band gap in HSE06 is 2.07 eV, and without phonons nothing is absorbed between the two.", "The transition across r²SCAN+U's least direct gap is weak: its Kane energy 2|p|²/m is 0.02 eV, as a mean over polarisations. No transition at that point up to 3.0 eV higher has a mean Kane energy of 1 eV.", "Some polarisation reaches 1 per μm at 2.19 eV, but from 2.48 to 3.05 eV none does, and only at 3.12 eV do they all. The first polarisation lies at 22° from b and the last at 59° from a, 86° apart. In between, the strongest absorption falls back to 0.00 per μm, at 2.60 eV.", "Up to 9 eV, the mean ε₂, smoothed by 0.1 eV, has peaks of 0.98 at 2.3 eV, 0.90 at 3.4 eV, 1.9 at 4.6 eV and 4.8 at 5.9 eV.", "The mean index doesn't rise from 656 nm to 486, where it is 2.15 and 2.07, so it has no Abbe number.", "Sunlight (AM1.5G) offers 13.0 mA/cm² above the band gap of 2.07 eV, of which a film 500 nm thick on a mirror, with no reflection at its front, absorbs 5.7 by direct transitions. With only the radiative loss of a perfect absorber with that gap, a film's efficiency would be 9.1%. That is as uncertain as the absorption near the edge.", "The shift exceeds the gap that it corrects, so the strength of the absorption near the edge is uncertain. Where that absorption is strong, the index is uncertain too, even at long wavelengths. In a magnet one shift for all transitions is crude, and those within an ion's own shell, which colour many such crystals, are missing.", "A weaker band lies below the main absorption, and the onset at 1 per μm may be either's.", "The remaining notes are on the crystal's structure and ground state.", "The crystal's relaxation moved far from the starting structure.", "The magnetic order is undecided, since the lowest states are too close to rank with confidence.", "The gap depends on the order: in r²SCAN+U and on the same k-points, another state, with a net moment of 1.0 μB per formula unit, has a gap that is 0.11 eV narrower."]}, "run_times": {"this_property": ["HSE06 single point with band energies (30 atoms, 24 k-points, bands at 4 k-points, spin-polarised): 2.6 min on 16 vCPUs (Intel Xeon).", "r²SCAN+U single point with independent-particle optics (30 atoms, 112 k-points, 56-point k-mesh for the optics, 245 bands, k·p interpolation between the k-points, spin-polarised): 4.7 min on 16 vCPUs (Intel Xeon).", "r²SCAN+U single point with independent-particle optics (30 atoms, 112 k-points, 1 k-point for the optics, 79 empty bands, spin-polarised): 2.2 min on 16 vCPUs (Intel Xeon).", "Together these used 2.5 vCPU-hours."]}}